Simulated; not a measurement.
{"formula": "BaSr5O6", "space_group": "C2/m", "property": "surface energy and band edges", "of": {"face": "(1 1 1)", "termination": "Sr2O2, with BaSrO2 at 1.16 Å beneath it as cut"}, "method": {"name": "r²SCAN on a slab, with HSE06 for the band edges that are marked so", "program": "dft", "known_error": "In our tests on ten faces, ionisation energies were on average 0.4 eV off in HSE06 and 0.8 in r²SCAN, and up to 1.1 and 1.7 too low (MgO), and seven faces' affinities 0.3 and 0.4 eV off on average, and up to 0.9 and 1.2; the surface energy is untested."}, "notes": ["The band edges are the crystal's own, and leave out the face's states in the gap.", "The cut breaks 16.4 Sr–O (2.53 to 2.64 Å) and 3.3 Ba–O (2.69 Å) bonds per nm², for the two new faces together.", "The slab is bare and stoichiometric. A learned potential (PET-OMat) chose its cut and starting positions, from which r²SCAN relaxed it, with its middle held. A reconstruction may have been missed.", "The remaining notes are on the crystal's structure and ground state.", "The gap in r²SCAN is typically 20 to 30% too narrow, by our tests."], "caution": "Some of these results are doubtful; see the notes after them.", "structure": {"cell": {"a": 6.405, "b": 11.094, "c": 6.397, "beta": 109.5}, "sites": [["Ba", "2a", 0, 0, 0], ["Sr", "2d", 0, 0.5, 0.5], ["Sr", "4g", 0, 0.3335, 0], ["Sr", "4h", 0, 0.1682, 0.5], ["O", "4i", 0.2595, 0, 0.7438], ["O", "8j", 0.2426, 0.3275, 0.7458]], "relaxed_in": "r²SCAN", "starting_structure": "a calculated one from the Alexandria database", "slab": {"atoms": 60, "thickness_A": 17.5, "surface_cell": {"a": 6.41, "b": 9.78, "gamma": 102.6}}}, "values": {"surface_energy_J_per_m2": 0.9, "ionisation_energy_eV": 3.71, "electron_affinity_eV": 0.27, "ionisation_energy_hse06_eV": 4.34, "electron_affinity_hse06_eV": -0.1, "gap_at_face_eV": 2.63, "filled_surface_states_above_valence_top_eV": 0.22, "empty_surface_states_below_conduction_bottom_eV": 0.6, "tensile_surface_stress_averaged_over_directions_N_per_m": 0.6, "outer_atoms_move_out_from_slab_middle_A": {"O": -0.18, "Sr": -0.14}}, "ground_state": {"method": "r²SCAN", "program": "dft", "energy_above_hull_meV_per_atom": 16, "magnetic_order": "none"}, "notes_on_the_results": {"notes": ["The lowest of the face's empty states lies only 0.86 eV under the vacuum level, and so may reach well outside the face."]}, "run_times": {"this_property": ["The learned potential PET-OMat, first guess at the structure, which DFT may not use (12 atoms): 8 s on 4 vCPUs (AMD EPYC).", "The learned potential PET-OMat, screening and relaxations of candidate slabs, 3 runs (at most 128 atoms): from 50 s (1 face) to 3.4 min (17 faces) on 16 vCPUs (AMD EPYC), summing to 5.2 min.", "r²SCAN relaxation in a fixed cell (48 atoms, 4 k-points, cell with vacuum, 4 steps): 2.1 min on 4 vCPUs (Intel Xeon).", "r²SCAN relaxation in a fixed cell, 5 runs (cell with vacuum): from 16 s (48 atoms, 6 k-points, 4 steps) to 70 s (72 atoms, 6 k-points, 4 steps) on 16 vCPUs, summing to 3.0 min.", "r²SCAN single point, 6 runs: from 9 s (12 atoms, 60 k-points) to 59 s (48 atoms, 4 k-points, cell with vacuum) on 4 vCPUs, summing to 2.9 min.", "r²SCAN single point, 5 runs (cell with vacuum): from 16 s (48 atoms, 4 k-points) to 32 s (60 atoms, 12 k-points) on 16 vCPUs, summing to 2.1 min.", "r²SCAN single point (48 atoms, 6 k-points, cell with vacuum): 3 s on one H100 GPU.", "r²SCAN single point with band energies, 3 runs (cell with vacuum): from 60 s (72 atoms, 6 k-points, bands at 14 k-points) to 97 s (72 atoms, 6 k-points, bands at 17 k-points) on 16 vCPUs (AMD EPYC), summing to 3.7 min.", "r²SCAN single point with band energies, 2 runs (12 atoms, bands at 1 k-point): 7 s (3×3×3 k-mesh) and 10 s (36 k-points) on 4 vCPUs (AMD EPYC).", "HSE06 single point with band energies (12 atoms, 3×3×3 k-mesh, bands at 3 k-points): 17 s on 16 vCPUs (AMD EPYC).", "HSE06 single point, 3 runs (4 k-points, cell with vacuum): from 8.8 min (36 atoms) to 24 min (48 atoms) on 16 vCPUs (AMD EPYC), summing to 51 min.", "Together these used 18 vCPU-hours and 3 s of an H100.", "These runs were for 3 cuts of its faces together."]}}